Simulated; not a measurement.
{"formula": "VOF", "space_group": "P2_1", "property": "dielectric response", "method": {"name": "r²SCAN+U (U = 1 eV on V) finite displacements for the vibrations and the Born charges, by forces and Berry phases, and HSE06 perturbation theory for the electronic permittivity, at 0 K, in its magnetic order", "program": "dft", "known_error": "In our tests of this method on magnetic insulators in which HSE06 gave a value, most of them with a U, the electronic permittivity was typically 5% from the measured one (12 crystals, whose mean errors reached 10%), and the static one typically 7% (15, many measured at room temperature, whose mean errors reached 21%)."}, "notes": ["Perturbation theory here doesn't take r²SCAN with spin, so the electronic permittivity is HSE06's, on the same structure.", "The indices and the reflectance, at normal incidence, hold well below the gap and above the vibrations, and the polarisability is by Clausius and Mossotti's relation. A single permittivity is a mean over directions, and the single index and the reflectance follow from the mean electronic permittivity. The principal indices are listed lowest first, and the birefringence is their spread.", "Tensors have x along a and y in the plane of a and b, and a Born tensor is that of the atom at its site's listed position, with a row for each direction of the field. An element's sites are numbered in the structure's order.", "The listed frequencies are harmonic, at Γ and transverse, with each degenerate set given once. Stability away from Γ wasn't calculated.", "The static permittivity is for a cell that keeps its shape, so it leaves out any part from a piezoelectric strain.", "The remaining notes are on the crystal's structure and ground state.", "In our tests on oxides, the gap in r²SCAN with a U missed measured ones by 0.5 eV on average, and was about as often too wide as too narrow.", "r²SCAN+U can choose the wrong magnetic order, or give one to a crystal that really has none."], "caution": "Some of these results are doubtful; see the notes after them.", "values": {"static_permittivity": 12.0, "electronic_permittivity": 4.12, "ionic_permittivity": 7.88, "refractive_index": 2.03, "principal_refractive_indices": [1.946, 2.031, 2.107], "birefringence": 0.162, "reflectance_below_the_gap": 0.115, "electronic_polarisability_Å3_per_formula_unit": 4.01, "static_permittivity_tensor": [[10.3, 0, 0.7], [0, 10.6, 0], [0.7, 0, 15.1]], "electronic_permittivity_tensor": [[3.79, 0, 0.05], [0, 4.12, 0], [0.05, 0, 4.44]], "born_charges_e": [{"site": "V1", "mean": 3.63, "tensor": [[2.8, 0.59, 0.37], [1.08, 3.71, -0.09], [0.26, 0.53, 4.37]]}, {"site": "V2", "mean": 3.6, "tensor": [[3.57, 0.56, -1.0], [0.58, 3.29, 0.52], [-1.23, 0.52, 3.94]]}, {"site": "V3", "mean": 3.93, "tensor": [[3.74, 0.71, 0.95], [0.48, 3.6, -1.0], [1.15, -1.05, 4.46]]}, {"site": "O1", "mean": -2.25, "tensor": [[-1.28, 0.48, 0.18], [1.47, -2.67, -0.34], [-0.2, 0.33, -2.78]]}, {"site": "O2", "mean": -2.45, "tensor": [[-2.1, 0.81, -0.97], [0.89, -1.9, 0.22], [-0.06, -0.3, -3.37]]}, {"site": "O3", "mean": -2.5, "tensor": [[-2.37, 1.14, 0.47], [0.89, -2.06, 0.58], [0.13, 0.3, -3.07]]}, {"site": "F1", "mean": -1.36, "tensor": [[-1.32, 0.63, 0.1], [0.66, -1.35, 0.12], [-0.01, 0.01, -1.4]]}, {"site": "F2", "mean": -1.3, "tensor": [[-1.64, 0.86, 0.06], [0.67, -1.25, -0.15], [-0.13, 0.31, -1.03]]}, {"site": "F3", "mean": -1.3, "tensor": [[-1.4, 0.66, -0.16], [0.72, -1.37, -0.07], [0.08, -0.24, -1.12]]}], "infrared_active_frequencies_cm-1": [109, 145, 150, 155, 161, 188, 188, 200, 229, 234, 238, 246, 261, 264, 267, 276, 292, 294, 301, 303, 314, 323, 334, 335, 346, 349, 359, 362, 367, 380, 387, 389, 395, 400, 407, 411, 415, 436, 440, 451, 504, 517, 522, 581, 584, 608, 636, 638, 673, 685, 712], "permittivity_that_each_adds": [0.0, 0.52, 0.0, 0.0, 0.03, 0.02, 0.01, 0.0, 0.28, 0.0, 0.04, 0.05, 0.44, 0.48, 0.19, 0.31, 0.42, 0.0, 0.06, 0.17, 0.0, 0.18, 0.28, 0.09, 0.12, 0.02, 0.0, 0.14, 0.0, 0.02, 0.02, 0.06, 0.01, 0.1, 0.0, 0.04, 0.02, 0.17, 0.2, 2.2, 0.03, 0.24, 0.05, 0.01, 0.15, 0.37, 0.0, 0.11, 0.14, 0.06, 0.0], "other_optical_frequencies_cm-1": [], "highest_polar_longitudinal_frequency_cm-1": 783}, "structure": {"cell": {"a": 4.623, "b": 4.637, "c": 9.231, "beta": 90.21}, "sites": [["V", "2a", 0.211, 0, 0.0835], ["V", "2a", 0.2208, 0.9912, 0.7487], ["V", "2a", 0.2803, 0.0522, 0.4168], ["O", "2a", 0.0555, 0.1975, 0.9158], ["O", "2a", 0.0651, 0.2054, 0.2517], ["O", "2a", 0.435, 0.8427, 0.583], ["F", "2a", 0.0409, 0.2314, 0.5831], ["F", "2a", 0.4417, 0.7894, 0.9167], ["F", "2a", 0.4627, 0.8174, 0.2492]], "relaxed_in": "r²SCAN+U (U = 1 eV on V)", "starting_structure": "a calculated one from the Alexandria database"}, "ground_state": {"method": "r²SCAN+U", "program": "dft", "energy_above_hull_meV_per_atom": 6, "magnetic_order": "ferromagnetic"}, "notes_on_the_results": {"notes": ["Of the 7.88 that the ions add to the mean permittivity, 2.20 comes from the vibration at 451 cm⁻¹ (kinetic energy 61% O and 30% V). The lowest vibration that adds 0.1 or more is at 145 cm⁻¹ (56% V, 33% F and 12% O), and adds 0.52. The polar vibrations' mean frequency, weighted by what each adds and taken over inverse squares, is 302 cm⁻¹.", "The lowest optical vibration's kinetic energy is 70% F and 30% O, and the highest one's 90% O.", "Where the gap without exact exchange is narrow or closed, as it is here, HSE06's electronic permittivity can be far off.", "For comparison, the crystal was relaxed again and calculated wholly in PBEsol, with a U of 2.4 eV on V. Its volume there is 0.5% smaller. Its gap on the k-mesh is then 0.73 eV. That gives a mean electronic permittivity of 6.26 and a static one of 13.6, with the lowest vibration at 106 cm⁻¹. That relaxation, and any run in PBEsol with phonons or Berry phases, count in this record's times, but not in its values.", "The remaining notes are on the crystal's structure and ground state.", "The crystal lies 6 meV per atom above another structure of this formula, one from our own calculations in space group Pmn2_1."]}, "run_times": {"this_property": ["r²SCAN+U finite-difference Γ-point phonons with their ground state (18 atoms, 120 k-points, spin-polarised): 35 min on 16 vCPUs (Intel Xeon).", "r²SCAN+U single point with Berry-phase polarisation, 55 runs (18 atoms, 256 k-points, spin-polarised): 20 s to 2.6 min each on 16 vCPUs, summing to 64 min.", "HSE06 single point (18 atoms, 48 k-points, spin-polarised): 4.5 min on 16 vCPUs (Intel Xeon).", "HSE06 DFPT permittivity and Born charges with their ground state (18 atoms, 48 k-points, further k-points of its own for the field's response, spin-polarised): 13 min on 32 vCPUs (Intel Xeon).", "PBEsol+U single point, 4 runs (18 atoms, spin-polarised): from 17 s (24 k-points, light settings) to 36 s (48 k-points) on 4 vCPUs (Intel Xeon), summing to 1.8 min.", "PBEsol+U single point, 2 runs (18 atoms, spin-polarised): 19 s (180 k-points) and 44 s (192 k-points) on 16 vCPUs (Intel Xeon).", "PBEsol+U search for the lowest filling of the orbitals, 2 runs (18 atoms, 18 k-points, spin-polarised, light settings): 21 to 91 s each on 4 vCPUs (Intel Xeon).", "PBEsol+U relaxation (18 atoms, 100 k-points, spin-polarised, 5 steps): 33 s on 16 vCPUs (Intel Xeon).", "PBEsol+U single point with band energies, 3 runs (18 atoms, 180 k-points, spin-polarised): from 24 s (bands at 157 k-points) to 31 s (bands at 35 k-points) on 16 vCPUs, summing to 86 s.", "PBEsol+U DFPT Γ-point phonons, permittivity and Born charges with their ground state (18 atoms, 180 k-points, further k-points of its own for the field's response, spin-polarised): 5.4 min on 16 vCPUs (Intel Xeon).", "Together these used 37 vCPU-hours."]}}